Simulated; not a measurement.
{"formula": "KPbPuCl6", "space_group": "P4_2nm", "property": "magnetic ground state among collinear orders", "method": {"name": "r²SCAN+U (U = 1 eV on Pu)", "program": "dft", "known_error": "Our tests don't give its error for the magnetic order of a compound of Np or Pu, and it can choose the wrong order, or give one to a crystal that really has none."}, "notes": ["The moments are spins alone, and a site's is that within a sphere whose radius is about 0.4 of its atom's shortest bond.", "The values with spin–orbit coupling rest on a further run, with no atom moved and the spins started along c. All the others leave it out. A small change in an actinide's spin doesn't show that the coupling matters little.", "The moments on plutonium are the spins alone, without the orbital moment, which opposes the spin and is usually as large or larger. The real moments on plutonium, and their order, may be quite different, or they may vanish. With five 5f electrons plutonium's real moment is about 1 μB at most, and with six it is zero, so a larger spin here doesn't mean a larger real moment.", "With spin–orbit coupling a gap in r²SCAN+U is usually too narrow, so it needn't be nearer the real one than the gap without."], "caution": "Some of these results are doubtful; see the notes after them.", "values": {"magnetic_order": "ferromagnetic", "kind_of_order_is_decided_in_this_method": false, "net_moment_μB_per_formula_unit": 5.0, "magnetisation_T": 0.19, "site_moments_μB": {"Pu": 4.73}, "with_spin_orbit": {"sizes_of_spin_moments_μB": {"Pu": 4.56}, "net_spin_moment_μB_per_formula_unit": 4.85}, "without_it_on_the_same_k_points": {"sizes_of_spin_moments_μB": {"Pu": 4.73}, "net_spin_moment_μB_per_formula_unit": 5.0}, "list_of_orders": [{"order": "parallel spins", "energy_meV_per_magnetic_atom": 0}, {"order": "spins opposed in all of the Pu–Pu pairs at 6.75 Å and none at 8.21 Å", "energy_meV_per_magnetic_atom": 0.0}, {"order": "spins opposed in all of the Pu–Pu pairs at 6.75 Å and half at 8.21 Å", "energy_meV_per_magnetic_atom": 0.0}, {"order": "spins opposed in half of the Pu–Pu pairs at 6.75 Å and half at 8.21 Å", "energy_meV_per_magnetic_atom": 0.1}]}, "structure": {"cell": {"a": 6.753, "c": 13.352}, "sites": [["K", "2a", 0, 0, 0], ["Pb", "2a", 0, 0, 0.3321], ["Pu", "2a", 0, 0, 0.6658], ["Cl", "4c", 0.1813, 0.1813, 0.5055], ["Cl", "4c", 0.1971, 0.1971, 0.8156], ["Cl", "4c", 0.2139, 0.2139, 0.1747]], "relaxed_in": "r²SCAN+U (U = 1 eV on Pu)", "starting_structure": "a calculated one from the Alexandria database"}, "ground_state": {"method": "r²SCAN+U", "program": "dft", "energy_above_hull_meV_per_atom": 48}, "notes_on_the_results": {"notes": ["By their coarse meshes of k-points, the list's energies can be several meV off.", "The lowest orders that were compared lie within 1 meV per magnetic atom of each other, so in this method the crystal would order only below about 10 K, if at all, unless other pairs of spins couple more strongly.", "The magnetic order is undecided, since the lowest states are too close to rank with confidence. One of them has opposed spins and no net moment, and the values are for another.", "This is the lowest state found from seven collinear starts. The list's distances and energies, per Pu, are from rougher runs with fewer k-points, on the structure relaxed from parallel spins. With the full k-points, and relaxed only where that promised a gain, the best other state lies within 0.1 meV per Pu of it. The list leaves out further states, from +0.1 up.", "The electrons with a U may settle in several states, and this is the lowest that a search found in this cell."]}}